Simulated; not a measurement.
{"formula": "Cd2FePuO6", "space_group": "R-3", "property": "magnetic ground state among collinear orders", "method": {"name": "r²SCAN+U (U = 2.5 eV on Fe and 1 eV on Pu)", "program": "dft", "known_error": "On oxides and halides with a U in our tests, it told rightly whether a magnet has a net moment or is an antiferromagnet in 158 of 184, missed measured ordered moments by 0.3 μB on average, and gave an order to 10 of 11 that really have none."}, "notes": ["The moments are spins alone, and a site's is that within a sphere whose radius is about 0.4 of its atom's shortest bond.", "The values with spin–orbit coupling rest on a further run, with no atom moved and the spins started along c. All the others leave it out. A small change in an actinide's spin doesn't show that the coupling matters little.", "The moments on plutonium are the spins alone, without the orbital moment, which opposes the spin and is usually as large or larger. The real moments on plutonium, and their order, may be quite different, or they may vanish.", "In our tests on oxides, the gap in r²SCAN with a U missed measured ones by 0.5 eV on average, and was about as often too wide as too narrow."], "caution": "Some of these results are doubtful; see the notes after them.", "structure": {"cell": {"a": 5.533, "c": 14.455}, "sites": [["Cd", "6c", 0, 0, 0.2711], ["Fe", "3a", 0, 0, 0], ["Pu", "3b", 0, 0, 0.5], ["O", "18f", 0.0036, 0.3953, 0.7443]], "relaxed_in": "r²SCAN+U (U = 2.5 eV on Fe and 1 eV on Pu)", "starting_structure": "a calculated one from the Alexandria database"}, "values": {"magnetic_order": "ferromagnetic", "kind_of_order_is_decided_in_this_method": true, "net_moment_μB_per_formula_unit": 8.0, "magnetisation_T": 0.73, "site_moments_μB": {"Fe": 4.0, "Pu": 2.95, "O": 0.04}, "with_spin_orbit": {"sizes_of_spin_moments_μB": {"Fe": 4.0, "Pu": 2.75}, "net_spin_moment_μB_per_formula_unit": 7.83}, "without_it_on_the_same_k_points": {"sizes_of_spin_moments_μB": {"Fe": 4.0, "Pu": 2.95}, "net_spin_moment_μB_per_formula_unit": 8.0}, "list_of_orders": [{"order": "parallel spins", "energy_meV_per_magnetic_atom": 0}, {"order": "spins opposed in 1/6 of the Fe–Pu pairs at 4.00 Å and 1/3 of the Fe–Fe pairs at 5.53 Å", "energy_meV_per_magnetic_atom": 7.9}, {"order": "spins opposed in 1/3 of the Fe–Pu pairs at 4.00 Å and 2/3 of the Fe–Fe pairs at 5.53 Å", "energy_meV_per_magnetic_atom": 13.1}, {"order": "Fe opposed to Pu (spins opposed in all of the Fe–Pu pairs at 4.00 Å and none of the Fe–Fe pairs at 5.53 Å)", "energy_meV_per_magnetic_atom": 48}]}, "ground_state": {"method": "r²SCAN+U", "program": "dft", "energy_above_hull_meV_per_atom": 78}, "notes_on_the_results": {"notes": ["By their coarse meshes of k-points, the list's energies can be several meV off.", "The pairs that O bridges at over 140° are Fe–O–Pu at 4.00 Å (147°).", "This is the lowest state found from eight collinear starts. The list's distances and energies, per Fe or Pu atom, are from rougher runs with fewer k-points, on the structure relaxed from parallel spins. With the two compared states relaxed and with the full k-points, the best other state of short period (spins opposed in 1/3 of the Fe–Pu pairs at 4.00 Å and 2/3 of Fe–Fe at 5.53 Å) lies 12.6 meV per Fe or Pu atom higher. An order that turns over less often, as with two layers up and two down, or unevenly, as with one spin in four, lies closer to parallel spins, at +7.6 meV per Fe or Pu atom with the full k-points, but isn't counted as the best other state. The list leaves out further states, from +27 up.", "The electrons with a U may settle in several states, and this is the lowest that a search found in this cell. A run that starts from free atoms' orbitals, with high parallel spins, ends instead in a metal. That lies 45 meV per atom above the lowest state that a search of the orbitals finds, with both on a starting guess that a learned potential had relaxed and DFT hadn't."]}}